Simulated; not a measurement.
{"formula": "SnRuIrO6", "space_group": "P4_2nm", "property": "Bader charges", "method": {"name": "r²SCAN, with Bader's analysis of the density", "program": "our DFT code", "known_error": "In our tests on over 100 crystals, our DFT code's and VASP's mean charges of an element differed by 0.01 e in the median, and by about 0.3 e at most, in perchlorates, where our DFT code's match a calculation with all the electrons."}, "notes": ["A Bader charge is not an oxidation state: in a salt it's usually smaller, and in an alloy it also counts how the atoms share the space.", "Our own script averages the atoms' charges, and gives any maximum of the density on a bond between two like atoms of a non-metal or metalloid to those atoms.", "The values leave out spin–orbit coupling.", "The remaining notes are on the crystal's structure and ground state.", "The magnetic orders were compared without spin–orbit coupling, which is strong on Ru and Ir, and can change which is lowest.", "r²SCAN can choose the wrong magnetic order, or give one to a crystal that really has none."], "caution": "The crystal's structure or ground state is in some doubt; see the notes after the results.", "values": {"mean_charges_e": {"Sn": 2.58, "Ru": 1.9, "Ir": 1.87, "O": -1.06}, "mean_basin_volumes_Å3": {"Sn": 9.9, "Ru": 10.9, "Ir": 12.2, "O": 11.2}}, "structure": {"cell": {"a": 4.582, "c": 9.546}, "sites": [["Sn", "2a", 0, 0, 0], ["Ru", "2a", 0, 0, 0.3319], ["Ir", "2a", 0, 0, 0.6683], ["O", "4c", 0.1855, 0.1855, 0.4994], ["O", "4c", 0.1971, 0.1971, 0.1702], ["O", "4c", 0.1971, 0.1971, 0.8305]], "relaxed_in": "r²SCAN", "starting_structure": "a calculated one from the Alexandria database"}, "ground_state": {"method": "r²SCAN", "program": "our DFT code", "energy_above_hull_meV_per_atom": 66, "magnetic_order": "ferrimagnetic", "kind_of_order_is_decided_in_this_method": false}, "notes_on_the_results": {"notes": ["The remaining notes are on the crystal's structure and ground state.", "The magnetic order is undecided, since the lowest states are too close to rank with confidence.", "Without a U, the gap in r²SCAN of a compound with moments on an open d shell can be several times too narrow."]}, "run_times": {"this_property": ["Our DFT code, r²SCAN single point with Bader charges (18 atoms, 196 k-points, spin-polarised): 78 s on 4 vCPUs (AMD EPYC)."]}}